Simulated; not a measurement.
{"material": "amorphous Lu₀.₈Nb₀.₂O₁.₇ on Ge", "family": "amorphous insulators on silicon, germanium and other cubic channels", "design": {"channel": "Ge", "host": "Lu", "guest": "Nb", "share": 0.2, "nitrogen": 0}, "what": "one cell of amorphous Lu₀.₈Nb₀.₂O₁.₇", "formula": "Lu29Nb7O61", "method": "Quenched from the melt with the learned potential PET-MAD, which also gave the vibrations, and relaxed with its cell in r²SCAN (our DFT code). The gap with vibrations is from one snapshot, so its difference from the gap at rest is noisy. A gap is at Γ. It passes over one filled level for every 20 anions, and up to as many empty ones that are spread over fewer than ten atoms. The optical permittivity is from r²SCAN in VASP.", "check_against_measurements": {"summary": "This method failed its check, against internal photoemission from one group on 12 channels and photoemission from seven groups on silicon. Between channels, a change in the insulator's conduction edge over the channel's valence edge was 0.68 eV off (root mean square), where 0.5 was allowed and predicting no change gives 0.70. A change of insulator was 0.69 eV off for electrons, against 0.64, and 0.87 for holes, against 0.92. Without silica, both were about twice as far off as predicting no change. Against internal photoemission, the conduction edges of insulators other than silica lay 0.5 eV too low on silicon, on average, and 0.5 eV too high on germanium. Barriers for holes were 0.7 eV too high on average, and Al₂O₃'s and HfO₂'s on silicon 0.9 to 2.3 eV too high. Nine of the alloy channels weren't compared, SiGe among them. The channel's gap, which the barrier for electrons subtracts, is unchecked, as are the density, the permittivity and the bonds.", "properties": {}}, "caveats": ["By our own rule, a cell is partly crystallised if its cations' strongest Bragg peak is over half a perfect crystal's. Glassy ones have 0.15 to 0.4 of it, and some lie between.", "The hybrid's gaps of these glasses can miss those of real films by about 2 eV either way. Silica's is 9.9 eV against a measured 8.9 (Afanas'ev and Stesmans, 2000)."], "quench_ps": 14.7, "partly_crystallised": false, "density_g_cm3": 8.337, "optical_permittivity_zz": 3.829, "gap_ev": {"r2scan": 3.289, "hse06": 4.739, "dielectric_dependent_pbe0": 5.616, "dielectric_dependent_pbe0_with_vibrations": 5.487}, "cations": {"Lu": {"anions_around": 6.379, "median_bond_angstrom": 2.253}, "Nb": {"anions_around": 5.714, "median_bond_angstrom": 1.928}}, "largest_force_left_ev_angstrom": 0.054, "structure_from_learned_potential": {"lattice_angstrom": [[10.995, 0.0, 0.0], [0.0, 10.995, 0.0], [0.0, 0.0, 10.995]], "sites_fractional": [["O", 0.0788, 0.5265, 0.2091], ["Lu", 0.0636, 0.1483, 0.731], ["O", 0.4192, 0.8511, 0.6909], ["O", 0.0453, 0.4623, 0.9772], ["Lu", 0.5837, 0.4871, 0.7061], ["O", 0.7114, 0.8655, 0.9326], ["O", 0.7743, 0.5759, 0.4018], ["Nb", 0.0547, 0.9194, 0.192], ["O", 0.6728, 0.9947, 0.3185], ["O", 0.6971, 0.6678, 0.6297], ["O", 0.4309, 0.1102, 0.6619], ["O", 0.4284, 0.245, 0.0247], ["O", 0.0037, 0.3534, 0.4439], ["O", 0.388, 0.5195, 0.8252], ["Lu", 0.7462, 0.5336, 0.9977], ["Lu", 0.798, 0.1396, 0.2586], ["O", 0.7865, 0.1558, 0.0574], ["O", 0.9001, 0.981, 0.1796], ["Lu", 0.3241, 0.6779, 0.7296], ["Nb", 0.1709, 0.4039, 0.1345], ["O", 0.445, 0.1965, 0.4045], ["O", 0.0218, 0.7573, 0.2518], ["Lu", 0.6203, 0.2619, 0.0008], ["Lu", 0.0014, 0.6493, 0.0724], ["Lu", 0.3413, 0.2648, 0.5672], ["O", 0.133, 0.0733, 0.2007], ["O", 0.2634, 0.4303, 0.5032], ["O", 0.5117, 0.3847, 0.5384], ["O", 0.46, 0.6214, 0.6065], ["O", 0.9233, 0.6387, 0.671], ["O", 0.8874, 0.641, 0.9121], ["O", 0.0106, 0.3408, 0.6903], ["Lu", 0.6333, 0.1465, 0.696], ["Lu", 0.4634, 0.5774, 0.9971], ["O", 0.1467, 0.9738, 0.7034], ["Nb", 0.1236, 0.7471, 0.4144], ["Lu", 0.85, 0.283, 0.5476], ["O", 0.402, 0.7822, 0.9274], ["O", 0.0373, 0.8666, 0.0252], ["Lu", 0.3961, 0.1814, 0.8462], ["Nb", 0.8378, 0.6831, 0.5164], ["O", 0.8306, 0.5851, 0.1606], ["O", 0.2667, 0.6719, 0.351], ["O", 0.6264, 0.6099, 0.8663], ["O", 0.4441, 0.9319, 0.4342], ["Lu", 0.865, 0.984, 0.9679], ["Nb", 0.2559, 0.8608, 0.9655], ["O", 0.8517, 0.1362, 0.6752], ["O", 0.7665, 0.4181, 0.6623], ["O", 0.5944, 0.4549, 0.0756], ["Lu", 0.0961, 0.4739, 0.5673], ["Lu", 0.547, 0.9087, 0.8431], ["Lu", 0.9506, 0.2686, 0.0108], ["O", 0.2858, 0.4985, 0.0537], ["O", 0.9747, 0.8216, 0.5203], ["Nb", 0.5933, 0.3136, 0.3926], ["O", 0.1734, 0.7563, 0.8615], ["Lu", 0.3958, 0.7997, 0.2625], ["Lu", 0.0888, 0.1938, 0.363], ["O", 0.2466, 0.2685, 0.7535], ["Lu", 0.4055, 0.5443, 0.4421], ["O", 0.5738, 0.089, 0.8824], ["Lu", 0.9111, 0.4735, 0.7848], ["Lu", 0.561, 0.7963, 0.552], ["O", 0.7509, 0.8221, 0.4704], ["Lu", 0.0556, 0.798, 0.7075], ["Lu", 0.8425, 0.974, 0.565], ["O", 0.9159, 0.1099, 0.4226], ["Lu", 0.6364, 0.6066, 0.2554], ["Lu", 0.2978, 0.9722, 0.5834], ["Lu", 0.2988, 0.1476, 0.1215], ["O", 0.6561, 0.9412, 0.6736], ["O", 0.507, 0.6989, 0.1429], ["O", 0.5316, 0.4573, 0.3162], ["O", 0.9916, 0.1169, 0.9032], ["Lu", 0.2164, 0.4302, 0.8613], ["O", 0.2383, 0.2982, 0.2496], ["O", 0.4252, 0.0019, 0.1982], ["Lu", 0.7743, 0.7457, 0.7965], ["O", 0.1699, 0.2736, 0.0154], ["O", 0.2069, 0.7591, 0.5717], ["O", 0.2967, 0.0266, 0.9468], ["O", 0.7644, 0.3356, 0.3557], ["Lu", 0.9174, 0.4654, 0.3065], ["O", 0.8053, 0.3718, 0.9252], ["O", 0.1553, 0.557, 0.7322], ["O", 0.8972, 0.8921, 0.7564], ["O", 0.5565, 0.3062, 0.7996], ["O", 0.6017, 0.2055, 0.2437], ["O", 0.6676, 0.1904, 0.5072], ["O", 0.2418, 0.8268, 0.1297], ["Nb", 0.5195, 0.0539, 0.329], ["O", 0.1575, 0.9057, 0.3613], ["O", 0.5214, 0.7011, 0.3814], ["O", 0.2005, 0.1425, 0.516], ["O", 0.9753, 0.2949, 0.2019], ["O", 0.0097, 0.6055, 0.4434]]}, "structure_after_r2scan": {"lattice_angstrom": [[10.823, -0.071, -0.061], [-0.071, 11.017, -0.251], [-0.061, -0.251, 11.199]], "sites_fractional": [["O", 0.0763, 0.5283, 0.2125], ["Lu", 0.0533, 0.1485, 0.7158], ["O", 0.3979, 0.847, 0.6892], ["O", 0.0482, 0.4627, 0.9864], ["Lu", 0.5831, 0.4837, 0.7078], ["O", 0.7068, 0.8677, 0.9395], ["O", 0.7619, 0.5742, 0.3997], ["Nb", 0.0645, 0.9288, 0.1856], ["O", 0.703, 0.0035, 0.3275], ["O", 0.6964, 0.6665, 0.6308], ["O", 0.4301, 0.1099, 0.6579], ["O", 0.4322, 0.2465, 0.0181], ["O", 0.9994, 0.3646, 0.4442], ["O", 0.385, 0.5153, 0.8263], ["Lu", 0.7459, 0.5409, 0.9952], ["Lu", 0.8052, 0.1572, 0.2401], ["O", 0.7838, 0.1661, 0.0462], ["O", 0.9111, 0.995, 0.1638], ["Lu", 0.312, 0.67, 0.734], ["Nb", 0.176, 0.4084, 0.1367], ["O", 0.4377, 0.192, 0.4014], ["O", 0.0283, 0.7785, 0.2567], ["Lu", 0.6242, 0.269, 0.9771], ["Lu", 0.0019, 0.6462, 0.08], ["Lu", 0.341, 0.2683, 0.5784], ["O", 0.1613, 0.0685, 0.2212], ["O", 0.2561, 0.4271, 0.5133], ["O", 0.5117, 0.3838, 0.5374], ["O", 0.4549, 0.6147, 0.6133], ["O", 0.9262, 0.6446, 0.6648], ["O", 0.8912, 0.6448, 0.9167], ["O", 0.0044, 0.3379, 0.6788], ["Lu", 0.6309, 0.1245, 0.6895], ["Lu", 0.4621, 0.5886, 0.9958], ["O", 0.1494, 0.9809, 0.689], ["Nb", 0.1282, 0.7378, 0.4131], ["Lu", 0.8484, 0.2879, 0.5479], ["O", 0.395, 0.7718, 0.9278], ["O", 0.0526, 0.8799, 0.0208], ["Lu", 0.3859, 0.1653, 0.8478], ["Nb", 0.8301, 0.6853, 0.5147], ["O", 0.8312, 0.5888, 0.1623], ["O", 0.2606, 0.6539, 0.3442], ["O", 0.6244, 0.6134, 0.8666], ["O", 0.4681, 0.9314, 0.4444], ["Lu", 0.8692, 0.9873, 0.9599], ["Nb", 0.2506, 0.8586, 0.97], ["O", 0.8567, 0.1174, 0.6395], ["O", 0.7694, 0.4234, 0.6637], ["O", 0.5926, 0.4667, 0.077], ["Lu", 0.0905, 0.4934, 0.5699], ["Lu", 0.5399, 0.904, 0.8539], ["Lu", 0.9514, 0.2763, 0.006], ["O", 0.291, 0.5023, 0.0591], ["O", 0.9666, 0.8313, 0.5131], ["Nb", 0.5861, 0.3112, 0.3917], ["O", 0.1687, 0.7703, 0.847], ["Lu", 0.391, 0.8009, 0.2762], ["Lu", 0.1008, 0.2137, 0.3647], ["O", 0.2453, 0.2614, 0.7574], ["Lu", 0.399, 0.5376, 0.4456], ["O", 0.5718, 0.0887, 0.8769], ["Lu", 0.924, 0.4826, 0.785], ["Lu", 0.5515, 0.787, 0.5642], ["O", 0.734, 0.816, 0.4684], ["Lu", 0.0491, 0.8166, 0.6991], ["Lu", 0.8367, 0.9864, 0.4893], ["O", 0.9314, 0.1177, 0.3922], ["Lu", 0.6245, 0.5982, 0.2531], ["Lu", 0.2994, 0.9774, 0.5716], ["Lu", 0.3289, 0.1556, 0.1421], ["O", 0.6437, 0.9232, 0.6932], ["O", 0.5033, 0.7045, 0.1509], ["O", 0.5203, 0.4462, 0.3151], ["O", 0.9853, 0.1295, 0.8882], ["Lu", 0.2203, 0.4208, 0.8697], ["O", 0.2482, 0.3109, 0.2522], ["O", 0.4389, 0.9962, 0.2149], ["Lu", 0.7741, 0.7491, 0.7993], ["O", 0.1728, 0.2715, 0.0243], ["O", 0.1822, 0.7011, 0.5742], ["O", 0.3072, 0.0198, 0.9609], ["O", 0.7606, 0.3328, 0.362], ["Lu", 0.9115, 0.467, 0.3066], ["O", 0.8074, 0.3795, 0.9198], ["O", 0.1367, 0.5376, 0.7547], ["O", 0.9059, 0.8898, 0.7935], ["O", 0.5602, 0.3006, 0.7918], ["O", 0.5988, 0.1982, 0.2467], ["O", 0.6582, 0.1747, 0.5006], ["O", 0.2414, 0.822, 0.1326], ["Nb", 0.5389, 0.0509, 0.3452], ["O", 0.2084, 0.8887, 0.4022], ["O", 0.5096, 0.6921, 0.3871], ["O", 0.1976, 0.1502, 0.5162], ["O", 0.9704, 0.2949, 0.1996], ["O", 0.9944, 0.6093, 0.4347]]}, "run_times": ["r²SCAN and HSE06 on the channel's crystal in our DFT code (8 atoms): 44 s on 16 vCPUs (Intel Xeon).", "melt, quench and vibrations of the glass with PET-MAD, 6 runs (97 atoms): 1,329 to 2,010 s each on 4 vCPUs (AMD EPYC).", "r²SCAN relaxation of the glass in our DFT code, 6 runs (97 atoms): 273 to 739 s each on 16 vCPUs (AMD EPYC, Intel Xeon).", "levels of the glass in our DFT code, once with HSE06 and twice with dielectric-dependent PBE0, 6 runs (97 atoms): 426 to 584 s each on 16 vCPUs (AMD EPYC).", "melt and quench of the insulator on the channel with PET-MAD, 10 runs (223 atoms): 805 to 1,343 s each on 16 vCPUs (AMD EPYC).", "r²SCAN relaxation of the stack in our DFT code, 10 runs (223 atoms): 290 to 1,393 s each on 16 vCPUs (AMD EPYC, Intel Xeon)."]}